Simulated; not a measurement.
{"reaction": "GeF2(OH)2 → GeF2(OH) + OH", "what": "Loss of OH from difluorodihydroxygermane as a radical, in the gas", "ligands": {"OH": "hydroxo"}, "about": "Each species is calculated as one uncharged molecule in vacuum, in its lowest form found, whatever its form in a real solid, liquid or vapour. Molecules are chosen to fill series, and some have never been made.", "series": ["Loss of OH from MF2(OH)2 as a radical, in the gas", "Loss of X from GeF2X2 as a radical, in the gas", "Loss of OH from Ge(OH)2Z2 as a radical, in the gas", "Loss of OH from Ge(OH)ₙF₄₋ₙ as a radical, in the gas"], "method": {"program": "The DFT code, in Gaussian basis sets, with all electrons and scalar relativity (X2C).", "structures": "Shapes, conformers and spins were searched with the learned potential OrbMol-v2. The lowest few of each spin were then relaxed in PBE0-D3(BJ), which also gave the harmonic vibrations. That used x2c-TZVPPall on C and H, and the energies' basis on other atoms.", "energies": "Single points on those structures, each with a search for lower electronic states, in x2c-TZVPPall (quadruple zeta from K on) with added diffuse functions, and with no counterpoise correction. Open shells are unrestricted, and so is a singlet where that lowers it. Each species has the spin that is lowest in ωB97M-V, which is the main method. ωB97M(2) is a double hybrid.", "CCSD(T)": "On restricted Hartree–Fock orbitals, in x2c-TZVPPall, plus MP2's change on going to x2c-QZVPPall with added diffuse functions. Hf to Hg instead have cc-pwCVTZ-PP and cc-pwCVQZ-PP, with core potentials. The valence is correlated, with any shells just under it, and the rest is frozen. It isn't extrapolated to a complete basis.", "thermal_terms": "An ideal gas at 1 bar, of rigid rotors with PBE0-D3(BJ)'s unscaled harmonic vibrations. The entropy of modes under about 100 cm⁻¹ is damped by Grimme's formula. Only one conformer counts, so entropies and free energies of floppy molecules are rough. All the methods share these terms, and the spin–orbit shift.", "charges_and_bond_orders": "Intrinsic charges and spin populations come from the DFT code's own form of intrinsic atomic orbitals, and bond orders are Wiberg–Mayer indices in similar orbitals.", "spin_orbit_coupling": "Only degenerate radicals' first-order lowering is counted, from their PBE0 orbitals, or for a free atom from the DFT code's built-in PBE atom."}, "check_against_measurements": "This reaction counts as unchecked, as the check had too few cases like it. On 36 measured main-group bond enthalpies (nearly all to H, halogens or alkyls, and none of them to Ga or In), ωB97M-V is off by a mean of 10 kJ/mol (3.1%), and passes the marks that were set beforehand.", "check_of_the_search": "Of 139 random reactions that were searched again, with 2.5 times the effort and other random starts, 0 of 263 species and 2 of 32 saddles came out over 4 kJ/mol lower. The largest fall in a barrier was 41 kJ/mol (13%). The reaction enthalpies moved by a mean of 0.1 kJ/mol (0.04%). That leaves out 1 whose repeat hadn't ended.", "products_less_reactants": {"enthalpy_at_298_K_kJ_per_mol": {"ωB97M-V": 428.4, "PBE0-D3(BJ)": 418.9, "r²SCAN-D4": 415.3, "ωB97M(2)": 440.2, "CCSD(T)": 447.0}, "agreement": "The 5 values agree on its sign. They span 32 kJ/mol, or 7% of ωB97M-V's.", "its_parts_kJ_per_mol": {"ωB97M-V electronic energy": 440.8, "spin–orbit shift": -0.8, "PBE0-D3(BJ) zero-point energy": -16.4, "heating to 298 K": 4.8}, "PBE0-D3(BJ)_entropy_at_298_K_J_per_mol_K": 163, "ωB97M-V_Gibbs_energy_at_1_bar_kJ_per_mol": {"298 K": 380, "500 K": 347, "700 K": 314}, "D3(BJ)_dispersion's_part_of_PBE0's_value_kJ_per_mol": 3.0}, "the_broken_bond_in_PBE0-D3(BJ)": {"ligand": "OH", "distances_Å": {"Ge–O": 1.727}, "bond_order": 0.86, "relaxed_force_constant_N_per_m": 470, "ligand's_intrinsic_charge_e": -0.39, "ligand's_Bader_charge_e": -0.59, "electronic_energy_to_part_the_unrelaxed_fragments_kJ_per_mol": 440, "their_relaxation_afterwards_kJ_per_mol": {"the rest": -10, "the ligand": 0}}, "ceilings_on_the_rate": {"method": "A rough ceiling, as no path was searched: the equilibrium constant, times the rate at which the two products would rejoin if every collision of hard spheres 5 Å across did so, and at most kT/h. A barrier to rejoining, a change of spin or the need to line up makes the real rate lower, perhaps by powers of ten. It's the forward rate alone, in the high-pressure limit, so a small molecule at a reactor's pressure can be far slower, and a surface far faster. The rates aren't checked against measurements, and an error of 10 kJ/mol changes one 8-fold at 300 °C. The methods share their entropies, whose error can be tenfold too, and isn't in the spread.", "200 °C": {"log10_of_the_rate_per_s": {"ωB97M-V": -28.8, "PBE0-D3(BJ)": -27.7, "r²SCAN-D4": -27.3, "ωB97M(2)": -30.1, "CCSD(T)": -30.8}, "spread_across_methods_in_powers_of_ten": 3.5, "in_ωB97M-V": {"set_by": "the products' parting", "ΔH_kJ_per_mol": 428, "log10_of_the_prefactor_of_exp(−ΔH/RT)_per_s": 18.5}}, "300 °C": {"log10_of_the_rate_per_s": {"ωB97M-V": -20.5, "PBE0-D3(BJ)": -19.7, "r²SCAN-D4": -19.3, "ωB97M(2)": -21.6, "CCSD(T)": -22.2}, "spread_across_methods_in_powers_of_ten": 2.9, "in_ωB97M-V": {"set_by": "the products' parting", "ΔH_kJ_per_mol": 428, "log10_of_the_prefactor_of_exp(−ΔH/RT)_per_s": 18.5}}, "400 °C": {"log10_of_the_rate_per_s": {"ωB97M-V": -14.8, "PBE0-D3(BJ)": -14.0, "r²SCAN-D4": -13.7, "ωB97M(2)": -15.7, "CCSD(T)": -16.2}, "spread_across_methods_in_powers_of_ten": 2.5, "in_ωB97M-V": {"set_by": "the products' parting", "ΔH_kJ_per_mol": 427, "log10_of_the_prefactor_of_exp(−ΔH/RT)_per_s": 18.4}}}, "species": [{"species": "GeF2(OH)2", "name": "difluorodihydroxygermane", "formula": "H2F2GeO2", "spin": "singlet", "starts_relaxed": {"by the learned potential": 32, "by DFT, until clearly higher": 5}, "in_PBE0-D3(BJ)": {"bonds_to_the_centre": [{"ligand": "F", "count": 2, "distances_Å": {"Ge–F": 1.71}, "bond_order": 0.66, "relaxed_force_constant_N_per_m": 469, "ligand's_intrinsic_charge_e": -0.54}, {"ligand": "OH", "count": 2, "distances_Å": {"Ge–O": 1.727}, "bond_order": 0.86, "relaxed_force_constant_N_per_m": 470, "ligand's_intrinsic_charge_e": -0.39}], "angles_degrees": {"F–Ge–F": [104], "F–Ge–O": [109, 110, 112], "O–Ge–O": [109]}, "centre's_charge_e": {"intrinsic": 1.86, "Bader": 2.61}, "dipole_moment_D": 0.04, "highest_filled_level_eV": -10.29, "orbital_gap_eV": 8.97, "zero_point_energy_kJ_per_mol": 85.1, "entropy_at_298_K_J_per_mol_K": 346, "strongest_harmonic_infrared_bands_[cm⁻¹,km/mol]": [[169, 162], [264, 139], [793, 149], [965, 133], [3896, 227]], "atoms_Å": "Ge 0.000 0.000 0.000; F -0.725 -1.413 -0.634; F -1.247 1.170 -0.043; O 1.334 0.542 -0.954; H 1.066 1.117 -1.674; O 0.559 -0.311 1.604; H 0.035 -0.975 2.059"}}, {"species": "GeF2(OH)", "name": "difluoro(hydroxo)germanium", "formula": "HF2GeO", "spin": "doublet", "⟨S²⟩_in_ωB97M-V": 0.754, "starts_relaxed": {"by the learned potential": 24, "by DFT, until clearly higher": 3}, "in_PBE0-D3(BJ)": {"bonds_to_the_centre": [{"ligand": "F", "count": 1, "distances_Å": {"Ge–F": 1.72}, "bond_order": 0.73, "relaxed_force_constant_N_per_m": 438, "ligand's_intrinsic_charge_e": -0.52}, {"ligand": "F", "count": 1, "distances_Å": {"Ge–F": 1.732}, "bond_order": 0.71, "relaxed_force_constant_N_per_m": 412, "ligand's_intrinsic_charge_e": -0.53}, {"ligand": "OH", "count": 1, "distances_Å": {"Ge–O": 1.761}, "bond_order": 0.92, "relaxed_force_constant_N_per_m": 377, "ligand's_intrinsic_charge_e": -0.37}], "angles_degrees": {"F–Ge–F": [106], "F–Ge–O": [105, 109]}, "centre's_charge_e": {"intrinsic": 1.42, "Bader": 1.96}, "centre's_intrinsic_spin_population": 0.66, "dipole_moment_D": 2.84, "highest_filled_level_eV": -8.01, "orbital_gap_eV": 3.6, "zero_point_energy_kJ_per_mol": 46.2, "entropy_at_298_K_J_per_mol_K": 326, "strongest_harmonic_infrared_bands_[cm⁻¹,km/mol]": [[145, 58], [699, 105], [712, 129], [904, 82], [3873, 113]], "atoms_Å": "Ge 0.000 0.000 0.000; F -0.020 -1.718 -0.074; F -1.387 0.536 -0.888; O -0.239 0.373 1.704; H -0.476 1.293 1.853"}}, {"species": "OH", "name": "hydroxyl radical", "formula": "HO", "smiles": "[OH]", "spin": "doublet", "⟨S²⟩_in_ωB97M-V": 0.753}], "run_times": ["search over shapes, conformers and spins, with the learned potential OrbMol-v2, 3 runs (2 to 7 atoms): 14 to 34 s each on 4 vCPUs (AMD EPYC, Intel Xeon).", "PBE0-D3(BJ) relaxations and vibrations, in the DFT code, 3 runs (2 to 7 atoms): 5 to 284 s each on 4 vCPUs (AMD EPYC).", "single points in four functionals, with PBE0's charges and bond orders, in the DFT code, 3 runs (2 to 7 atoms): 8 to 48 s each on 4 vCPUs (AMD EPYC).", "CCSD(T) in a triple-zeta basis, and MP2 in a quadruple-zeta one, in the DFT code, 2 runs (5 to 7 atoms): 30 to 47 s each on 8 vCPUs (AMD EPYC).", "CCSD(T) in a triple-zeta basis, and MP2 in a quadruple-zeta one, in the DFT code (2 atoms): 3 s on 4 vCPUs (AMD EPYC).", "PBE0-D3(BJ) single points of the two unrelaxed fragments, in the DFT code (5 atoms): 7 s on 4 vCPUs (AMD EPYC)."]}